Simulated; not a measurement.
{"formula": "Al6Ge5", "space_group": "R-3c", "property": "point defect", "of": {"defect": "In on Ge's site", "site": ["Ge", "12c", 0, 0, 0.1435]}, "method": {"name": "DD-RSH-CAM supercell at one k-point, with the atoms held where r²SCAN left them after a search in PBEsol, and corrected for its size", "program": "VASP 6.6.1, with our DFT code for the band gap and the permittivities, and pydefect 0.10.1 for the correction", "known_error": "Four deep acceptors' levels were 0.4 to 1.2 eV deeper than measured."}, "notes": ["VASP then ran DD-RSH-CAM on four of the defect's structures and on the perfect cell, with the atoms held. Those are the states that were stable in r²SCAN or might become so, and the hybrid hasn't tested any other charge. The valence-band top is the perfect cell's highest level, moved by r²SCAN's step from its k-point to the true top, and the gap of 0.6 eV is DD-RSH-CAM's by our DFT code. DD-RSH-CAM's share of exact exchange falls from 100% at short range to 4% at long range, which is the inverse of the crystal's electronic permittivity, and is half way between at 0.4 Å.", "Only the nearest neighbours are listed, so longer bonds may be left out."], "caution": "Some of these results are doubtful; see the notes after them.", "values": {"host_band_gap_eV": 0.62, "stable_charges": [0, -1], "transition_levels": [{"charges": "0/-1", "above_valence_band_eV": null, "below_conduction_band_eV": null}]}, "structure": {"cell": {"a": 11.456, "c": 11.665}, "sites": [["Al", "36f", 0.0763, 0.2388, 0.4091], ["Ge", "12c", 0, 0, 0.1435], ["Ge", "18e", 0.3498, 0, 0.25]], "relaxed_in": "r²SCAN", "starting_structure": "a calculated one from the Materials Project"}, "ground_state": {"method": "r²SCAN", "program": "our DFT code", "energy_above_hull_meV_per_atom": 47, "magnetic_order": "none"}, "notes_on_the_results": {"notes": ["Charges from +3 to −1 were calculated, in a supercell of 66 atoms whose images lie 11.5 Å apart. There, at one mean-value k-point, away from Γ, VASP relaxed 15 defect structures with PBEsol, and then, with r²SCAN, the best at each charge that the defect held. A relaxation stops, often at its first step in the second functional, once it is predicted to gain under 4 meV more in the first or 8 meV in the second, and that gain is counted. One that runs out of steps may have up to 50 meV left. The size correction (after Kumagai and Oba) uses a static permittivity of 32 to 49 by axis. Of two sites it is on the one that is lowest at a charge of −1, by 0.10 eV in PBEsol. Its other charges were started only there, and on another site its levels may differ.", "A carrier is widely spread in the hybrid. In so small a cell its exchange with itself and the size correction then make its level too deep, so that isn't settled. In our tests such acceptors came out 0.15 to 0.35 eV deeper than measured.", "As the Fermi level rises through the gap, the defect's charge goes from 0 to −1. (0/−1) isn't settled, and came out 0.02 eV above the valence-band top and 0.60 eV below the conduction-band bottom. No positive state was found to be stable in the gap (though the crossing (+1/0) lies only 0.08 eV inside the valence band).", "Counting from the valence-band top, the study from r²SCAN's energies, in HSE06's gap of 0.8 eV, has (0/−1) shallow, under 0.01 eV from the valence-band top by a hydrogen-like model.", "At a charge of −1, it has 3 Al at 2.64 Å and 1 Ge at 2.66 Å, where Ge had 1 Ge at 2.48 Å and 3 Al at 2.50 Å. At a charge of 0, with one unpaired electron, it has 3 Al at 2.63 to 2.77 Å and 1 Ge at 2.66 Å, where Ge had 1 Ge at 2.48 Å and 3 Al at 2.50 Å.", "At a charge of 0 a carrier has a wide orbital, which in so small a cell gains up to 0.07 eV too much by exchange with itself, so it may be bound that much less.", "The remaining notes are on the crystal's structure and ground state.", "At its size, the gap in r²SCAN is typically 20 to 40% too narrow, by our tests, and can be under half the real one."]}, "run_times": {"this_property": ["Our DFT code, r²SCAN DFPT permittivity and Born charges with their ground state (22 atoms, 54 k-points, 250-point k-mesh for the density and further k-points of its own for the field's response): 2.0 min on 16 vCPUs (AMD EPYC).", "Our DFT code, RPA@r²SCAN dielectric matrix at one q-point with its ground state (22 atoms, 1 k-point, 1,844 empty bands, 150 eV screening cutoff): 48 s on 16 vCPUs (AMD EPYC).", "Our DFT code, DD-RSH-CAM single point (22 atoms, 54 k-points): 3.3 min on 16 vCPUs (AMD EPYC).", "Our DFT code, DD-RSH-CAM's screened stand-in single point with band energies (22 atoms, 54 k-points, bands at 6 k-points): 4.8 min on 16 vCPUs (AMD EPYC).", "Our DFT code, r²SCAN single point (22 atoms, 3×3×3 k-mesh): 7 s on 4 vCPUs (AMD EPYC).", "Our DFT code, HSE06 single point with band energies (22 atoms, 54 k-points, bands at 6 k-points): 5.0 min on 16 vCPUs (AMD EPYC).", "Our DFT code, r²SCAN single point with band energies (22 atoms, 54 k-points, bands at 4 k-points): 11 s on 4 vCPUs (AMD EPYC).", "Our DFT code, r²SCAN DFPT Γ-point phonons, permittivity and Born charges with their ground state (22 atoms, 54 k-points, 250-point k-mesh for the density and further k-points of its own for the field's response): 2.5 min on 16 vCPUs (AMD EPYC).", "pydefect, finite-size charge corrections, 19 runs: 2 to 3 s each on 4 vCPUs, summing to 46 s.", "Its runs, timed or not, include those on the perfect crystal, and the semilocal search for the defect's structures."]}}